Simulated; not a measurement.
{"formula": "Ba2TeSe5", "space_group": "Cm", "property": "band gap under pressure", "method": {"name": "r²SCAN+rVV10, from cells of slightly less and more volume with the shape and atoms relaxed, at 0 K", "program": "dft", "known_error": "In our tests of r²SCAN on nine mostly stiff crystals without moments, the gap's dE/d ln V was on average 1.0 eV from the measured one and its dE/dP 7 meV per GPa, though a soft crystal's error per GPa can be many times that."}, "notes": ["The slopes leave out spin–orbit coupling, which can change them.", "The remaining notes are on the crystal's structure and ground state.", "Without spin–orbit coupling, a narrow gap in r²SCAN+rVV10 of a compound of Sb, Te, Hg or Tl can be too wide as well as too narrow."], "caution": "Some of these results are doubtful; see the notes after them.", "structure": {"cell": {"a": 11.495, "b": 7.514, "c": 7.654, "beta": 131.79}, "sites": [["Ba", "2a", 0, 0, 0], ["Ba", "2a", 0.5001, 0, 0.4848], ["Te", "2a", 0.1786, 0, 0.7179], ["Se", "2a", 0.6748, 0, 0.2388], ["Se", "4b", 0.2477, 0.257, 0.9993], ["Se", "4b", 0.2557, 0.2514, 0.5007]], "relaxed_in": "r²SCAN+rVV10", "starting_structure": "a calculated one from the Alexandria database"}, "values": {"gap_slope_with_pressure_meV_per_GPa": -48.0, "gap_slope_with_log_volume_eV": 1.56, "least_direct_gap_slope_with_log_volume_eV": 0.39, "hydrostatic_bulk_modulus_GPa": 32.4}, "ground_state": {"method": "r²SCAN+rVV10", "program": "dft", "energy_above_hull_meV_per_atom": 30, "band_gap_eV": 0.65, "band_gap_with_spin_orbit_eV": 0.64, "magnetic_order": "none"}, "notes_on_the_results": {"notes": ["With 2% less and more volume (steps of 0.02 in ln V), and the shape and atoms relaxed, the pressure changes by +0.68 and −0.62 GPa, which is a bulk modulus of 32.4 GPa. Each 1% of volume changes a by 0.35%, b by 0.24% and c by 0.30%, and the angles too.", "The r²SCAN+rVV10 gap changes by −32 meV when squeezed and by +30 meV when stretched, so dE/d ln V is 1.56 eV and dE/dP is −48.0 meV per GPa.", "The least direct gap changes by −7 meV when squeezed and by +9 meV when stretched, so its dE/d ln V is 0.39 eV and its dE/dP is −12.0 meV per GPa.", "A slope of under 1 eV in the volume is within the method's error, so even its sign is unsure."]}, "run_times": {"this_property": ["r²SCAN+rVV10 relaxation in a fixed cell, 7 runs (8 atoms, 180 k-points): from 14 s (1 step) to 45 s (7 steps) on 16 vCPUs (AMD EPYC), summing to 4.3 min.", "r²SCAN+rVV10 single point with band energies, 3 runs (8 atoms, bands at 50 k-points): from 12 s to 17 s (both of those: 100 k-points) on 16 vCPUs (AMD EPYC), summing to 43 s.", "Together these used 80 vCPU-minutes."]}}